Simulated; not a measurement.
{"step": "Si2H6* → 2 SiH3*", "covered_by": "Cl*, 11 in the cell, or 9.5 a nm²", "face": "NiSi₂(111)", "about": "Part of a network of reactions for the thermal atomic layer deposition of NiSi2 on itself. The slab was cut from the crystal at rev-vdW-DF2's lattice (a = 5.437 Å), and is 10.9 Å thick, with its lowest 50% of atoms held and Si outermost. In rev-vdW-DF2 it had the lowest surface energy of 18 endings of 9 low-index faces that aren't polar, each in its smallest cell, at chemical potentials midway between those of the film's equilibria with its two neighbouring solids. In rev-vdW-DF2's tests of this slab with Cl, CO and an adatom, a finer k-mesh than the energies' moved an energy of adsorption by up to 0.02 eV (2.5%), a wider cell (where the site was the same) by 0.009 eV (1.1%), and more held layers by 0.01 eV (1.2%), where the percentages are of those energies' mean size.", "method": "Plane-wave PAW DFT in our DFT code. rev-vdW-DF2 made the structures and vibrations, from starts that learned potentials proposed, and r²SCAN+rVV10, optB88-vdW and RPBE are single points on those structures. optB88-vdW is close kin to rev-vdW-DF2, so their agreement shows little. RPBE has no dispersion, so it binds large fragments too weakly, to the slab and to each other. A star marks what is adsorbed. Energies are electronic, with no zero-point energy unless they say so. PET-MAD ran with D3 dispersion. The slab is Ni36Si72, with its lowest 54 atoms held, in a cell of 1.15 nm² by 30 Å, with a dipole correction. Its k-mesh is 2×2 shifted for structures and 3×3 shifted for energies, which are extrapolated from a Gaussian smearing of 0.2 eV. Each energy had a search for lower electronic states. rev-vdW-DF2's also tested for a magnet, and the other methods have spin only where it found one. In a bond or a structure the slab's atoms are marked (s) and the layer's (l), and z is from the slab's highest atom under the layer alone. Atoms count as bonded within 1.22 times the sum of their covalent radii plus 0.1 Å, and hollows of different stacking aren't told apart. Wavenumbers are with the slab held still, so by the reduced mass the stretch of a bond to one of its atoms is too low, by up to about half where that atom is much the lighter. The layer is held still too, so the stretch of a heavy atom's bond to one of its light atoms can be several times too low. The layer's copies are spectators, and whatever the equation names is added to them. Every structure has that same count, which stay whole on the slab but are arranged anew, and its energy is taken against the layer alone, as its own search arranged it, which needn't be the lowest way. What is added can squeeze the spectators into the rest of a small cell, which can cost more than on a wide face at this coverage. Only a metal atom that is added, bare or in a complex, may bond to spectators, and not if one of its ligands is their like. Any other bond to one counts as another species, and so as another step. Whether such a layer would form, or last at a process's temperature, isn't tested here. Each reactant and product is at its lowest found, in a cell of its own with the whole layer. But Si2H6* was sought by landing the free molecule, so a lower form may lie behind a barrier. A path may pass through such a form, and the values still count from the given one.", "the_layer_alone_in_rev-vdW-DF2": {"copies_by_their_bonds": {"Cl to 1 Si": 9, "Cl to 1 Ni and 1 Si": 2}, "it_rebuilds_the_face": "It moves atoms of the slab by up to about 1.1 Å."}, "search": "The learned potential PET-MAD began 36 scans and 80 guesses with the bonds half made, tried tops in 64 further arrangements of the spectators, and refined the lowest. DFT tried 1 of its lowest paths, and a lower one may exist. Moves between sites, of the spectators too, are taken to be faster than the step.", "known_errors": ["Against 15 barriers of small molecules on Ru, Rh, Ir and NiAl, derived from measurements (three are those of functionals that match molecular beams, one of them RPBE), the mean absolute error was 0.41 eV (46% of the mean size) in rev-vdW-DF2, 0.50 (55%) in r²SCAN+rVV10, 0.35 (39%) in optB88-vdW and 0.16 (18%) in RPBE. On average rev-vdW-DF2 put the 7 from the gas 0.56 eV (77%) too low, the 5 splittings on the surface 0.29 eV (31%) too low and the 3 recombinations 0.28 eV (22%) too high. In rev-vdW-DF2, 29 differences between them of over 0.2 eV (0.87 on average) were 58% off, and 86% had the right sign. So rev-vdW-DF2 missed our pass mark (0.2 eV and 25%, with differences under 50% off and 85% right in sign). RPBE met it. Trends between faces are barely tested. No measured case had a halogen, a precursor or a large ligand, or was on Mo or a silicide.", "That check is of clean faces. Among spectators only two values were checked, water's binding among O on Ru and CO's barrier to burning among O on Rh (with 0.44 of a layer, against the measured 0.5), and the mean absolute error was 0.18 eV (20% of the mean size) in rev-vdW-DF2, 0.33 (37%) in r²SCAN+rVV10, 0.18 (21%) in optB88-vdW and 0.27 (30%) in RPBE. These are too few for a pass.", "A lower arrangement may exist. A fragment that is no step's reactant has seldom had such a start.", "Of 161 random states and tops on covered faces, a search twice as long from another seed found one lower by over 0.1 eV for 29 (18%), by 1.12 eV at most, and only a higher one for 25. It found one for 1 of the 2 that had none.", "In 14 random cases with no spin in the narrower cells, VASP's r²SCAN+rVV10 gave the saddles' heights over their two ends within 0.008 eV of this program's on average (1.0% of their mean size), and 0.04 eV at worst."], "outcome": "On the lowest proposed path DFT found no saddle, and its products relaxed straight back to the reactants. The path may rise further, so the barrier is a lower bound for it. The top is no stationary point: DFT relaxed it with its reacting coordinates held where PET-MAD's path was highest, and with springs on any other bond within the adsorbate that was about to part.", "top_above_the_reactants_eV": {"covered": {"r²SCAN+rVV10": 3.85, "optB88-vdW": 3.49, "RPBE": 4.17}, "clean": {"rev-vdW-DF2": 0.83, "r²SCAN+rVV10": 0.86, "optB88-vdW": 0.92, "RPBE": 1.07}}, "top_above_the_free_molecule_eV": {"covered": {"r²SCAN+rVV10": 3.6, "optB88-vdW": 3.11, "RPBE": 4.31, "signs": "agree"}, "clean": {"rev-vdW-DF2": 0.47, "r²SCAN+rVV10": 0.51, "optB88-vdW": 0.49, "RPBE": 1.27}}, "top_above_the_products_eV": {"covered": {"r²SCAN+rVV10": 2.8, "optB88-vdW": 2.47, "RPBE": 1.51}, "clean": {"rev-vdW-DF2": 1.88, "r²SCAN+rVV10": 2.14, "optB88-vdW": 1.95, "RPBE": 1.97}}, "reaction_energy_eV": {"covered": {"rev-vdW-DF2": 0.97, "r²SCAN+rVV10": 1.05, "optB88-vdW": 1.01, "RPBE": 2.65, "range": "1.68 eV, 118% of their mean size (0.08 eV without RPBE)", "signs": "agree"}, "clean": {"rev-vdW-DF2": -1.05, "r²SCAN+rVV10": -1.28, "optB88-vdW": -1.03, "RPBE": -0.9}}, "rates": {"about": "By transition-state theory, at kT/h over the highest in free energy of the top and the two sides, with no tunnelling, diffusion or count of equivalent paths. Where two fragments meet, a constant is per site, and is to be multiplied by both coverages. The adsorbate's atoms vibrate harmonically on a rigid slab, with imaginary modes and those under 50 cm⁻¹ raised to that, which understates the entropy of what is loosely bound. They leave out the layer's own vibrations and the entropy of its arrangements.", "°C": [200, 300, 400], "forward": {"rev-vdW-DF2_zero_point_change_to_the_top_eV": -0.11, "rev-vdW-DF2_prefactor_over_the_top_at_300_°C_per_s": "4.4e+12", "log10_rate_constant_per_s": {"rev-vdW-DF2": [-23.8, -17.4, -12.8], "r²SCAN+rVV10": [-27.2, -20.2, -15.2], "optB88-vdW": [-23.4, -17.0, -12.5], "RPBE": [-30.6, -23.0, -17.6], "range": [7.2, 6.0, 5.1], "range_without_RPBE": [3.8, 3.2, 2.7]}}, "backward": {"rev-vdW-DF2_zero_point_change_to_the_top_eV": -0.16, "rev-vdW-DF2_prefactor_over_the_top_at_300_°C_per_s": "1.2e+15", "log10_rate_constant_per_s": {"rev-vdW-DF2": [-10.6, -6.0, -2.7], "r²SCAN+rVV10": [-13.2, -8.1, -4.6], "optB88-vdW": [-9.7, -5.3, -2.1], "RPBE": [0.5, 3.2, 5.1], "range": [13.7, 11.3, 9.7], "range_without_RPBE": [3.5, 2.8, 2.5]}}, "from_the_gas": {"about": "Of an ideal gas that is trapped at every collision, and then either leaves or takes this step, on 15 sites a nm². It assumes a free way to where the path begins, which may be a ready hole in the layer, so the real chance may be orders of magnitude lower.", "collisions_per_site_and_s_at_10_Pa": [10000.0, 9300.0, 8600.0], "log10_chance_per_collision_if_the_way_in_is_free": {"rev-vdW-DF2": [-36.3, -30.1, -25.8], "r²SCAN+rVV10": [-39.9, -33.1, -28.3], "optB88-vdW": [-34.7, -28.8, -24.6], "RPBE": [-47.5, -39.4, -33.6], "range": [12.8, 10.6, 9.0], "range_without_RPBE": [5.2, 4.3, 3.7]}}}, "in_rev-vdW-DF2": {"apart": {"Si2H6*": "it lies clear of the slab", "SiH3*": "Si to 1 Si"}, "along_the_path": {"before": {"eV_against_the_top_on_the_structures_mesh": -2.78, "parting_Si1–Si5_Å": 2.35, "bonded": "no bond to the slab"}, "top": {"eV_against_the_top_on_the_structures_mesh": 0.0, "parting_Si1–Si5_Å": 4.21, "bonded": "no bond to the slab"}}, "at_the_top": {"bonds_to_the_slab_Å": "none, and the nearest contact is 2.17 Å", "own_bonds_Å": {"Si1–H2": 1.49, "Si1–H3": 1.49, "Si1–H4": 1.49, "Si5–H6": 1.53, "Si5–H7": 1.49, "Si5–H8": 1.49}, "bader_charge_e": 0.24, "bader_charges_e": {"Si1": 2.04, "H2": -0.63, "H3": -0.65, "H4": -0.63, "Si5": 1.94, "H6": -0.58, "H7": -0.63, "H8": -0.63}, "work_function_eV": {"the_layer_alone": 5.68, "with_it": 5.04}, "moment_of_the_cell_μB": 0.18, "wavenumbers_cm-1": "121i 42 49 67 98 103 126 221 260 277 326 429 533 613 847 897 899 909 1765 2139 2154 2172 2207 2219", "to_the_nearest_spectators_Å": ["H2–Cl(l) 3.03", "H7–Cl(l) 3.18", "Si5–Cl(l) 3.39"], "structure_Å": "Si1 0.00 0.00 4.52; H2 0.74 0.93 3.63; H3 0.62 -0.17 5.86; H4 -1.47 0.22 4.56; Si5 0.56 -3.83 2.87; H6 0.58 -3.42 1.39; H7 -0.58 -4.74 3.20; H8 1.84 -4.42 3.37; Cl(l) 0.76 1.48 0.65; Cl(l) -1.84 -7.07 1.45; Cl(l) 1.33 -6.32 0.69"}}, "notes": ["The top's structure and vibrations were found without spin. Its single point has spin, which lowers it by 0.04 eV in rev-vdW-DF2.", "The two faces' tops are bound in unlike ways, so their difference includes a change of path.", "In RPBE the reactant lies above the free molecule at this structure, so barriers and rates from that state mean little there."], "notes_on_the_results": {"doubts": ["Si2H6*, with the layer, moves an atom of the slab by about 1.11 Å, so it doesn't simply lie on the face as that was cut.", "SiH3*, with the layer, moves an atom of the slab by about 1.11 Å, so it doesn't simply lie on the face as that was cut.", "The top, with the layer, moves an atom of the slab by about 1.1 Å, so it doesn't simply lie on the face as that was cut."]}, "run_times": ["a search for a fragment's layers with the learned potential PET-MAD (126 atoms): 3,204 s on 16 vCPUs (AMD EPYC).", "anneals by molecular dynamics, and relaxations with a learned potential, and not DFT (119 atoms): 71 s on one shared H100.", "relaxations with a learned potential, and not DFT (119 atoms): 1 s on one shared H100.", "rev-vdW-DF2 relaxation of a slab in our DFT code, 5 runs (119 atoms): 93 to 155 s each on 16 vCPUs (AMD EPYC, Intel Xeon).", "rev-vdW-DF2 single point on a slab in our DFT code, with a search for lower electronic states, 4 runs (119 to 127 atoms): 76 to 687 s each on 16 vCPUs (AMD EPYC, Intel Xeon).", "a search for a fragment's poses with the learned potential PET-MAD (116 atoms): 408 s on 16 vCPUs (AMD EPYC).", "a search for a step's saddles with the learned potential PET-MAD, 2 runs (116 to 127 atoms): 2,350 to 2,607 s each on 16 vCPUs (AMD EPYC).", "a search for a fragment's poses among spectators with the learned potential PET-MAD (127 atoms): 921 s on 16 vCPUs (AMD EPYC).", "rev-vdW-DF2 search for a saddle and its ends in our DFT code, with the learned potential PET-MAD choosing the steps (127 atoms): 942 s on 16 vCPUs (Intel Xeon).", "r²SCAN+rVV10 single point on a slab in our DFT code, with a search for lower electronic states (119 atoms): 258 s on 16 vCPUs (AMD EPYC).", "optB88-vdW single point on a slab in our DFT code, with a search for lower electronic states (119 atoms): 74 s on 16 vCPUs (AMD EPYC).", "RPBE single point on a slab in our DFT code, with a search for lower electronic states (119 atoms): 58 s on 16 vCPUs (AMD EPYC).", "r²SCAN+rVV10 single point on a slab in our DFT code, with a search for lower electronic states (127 atoms): 710 s on 32 vCPUs (Intel Xeon).", "optB88-vdW single point on a slab in our DFT code, with a search for lower electronic states (127 atoms): 172 s on 32 vCPUs (AMD EPYC).", "RPBE single point on a slab in our DFT code, with a search for lower electronic states (127 atoms): 144 s on 32 vCPUs (AMD EPYC).", "rev-vdW-DF2 force constants of an adsorbate by finite differences in our DFT code, 2 runs (127 atoms): 378 to 382 s each on 16 vCPUs (AMD EPYC)."]}